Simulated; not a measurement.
{"stack_from_the_bottom_up": "Cu(111) | ZrAl(001)", "subject": "The electrical resistance and the adhesion of a clean, sharp join of two conductors, as at the floor of a via in a chip's wiring.", "series": ["Sharp joins with Cu(111) (what changes is the other conductor, and with it the match of the lattices)", "Sharp joins with ZrAl(001) (what changes is the other conductor, and with it the match of the lattices)"], "method": {"structure": "Plane-wave PAW r²SCAN in our DFT code, at 0 K, with a smooth cutoff centred on 450 eV and no spin–orbit coupling. The slab has 160 atoms and 110 Å², with vacuum beyond it and a dipole correction. Its crystals share one plane lattice, at which each bulk was relaxed along the normal. Each lead's outer planes keep that bulk's spacing, and the upper ones move as one block. The rest was relaxed with 8 k-points in the plane and 0.2 eV of Gaussian smearing, without spin.", "search": "The learned potentials PET-MAD-XS and PET-MAD proposed forms, in 360 relaxations and short anneals. Those varied each crystal's translation and twin, and the number of each lead's atoms at its face (by whole formula units), which come from or go to its bulk. 2 of 2 independent searches ended within 0.01 J/m² of PET-MAD's lowest. r²SCAN relaxed 6 forms, and the lowest that kept both leads' crystals whole is given. The faces, their terminations and orientation, and the repeat were chosen, and not searched. The interfaces were kept sharp, so mixing and reaction weren't tried.", "resistance": "Landauer transmission at zero bias between two semi-infinite perfect crystals, from plane-wave PAW DFT in our DFT code, in r²SCAN, PBEsol and LAK (the meta-GGA of Lebeda, Aschebrock and Kümmel), all on one structure. The junction's potential comes from a slab of 332 atoms, with about 15 Å or more of each crystal, k-points that span 38 Å or more, a Gaussian smearing of 0.1 eV and no search for lower electronic states. Each crystal's potential comes from a bulk run of its own. The plane waves fade out smoothly around 450 eV in r²SCAN, 360 eV in PBEsol and 570 eV in LAK. The conductance per area, G, is averaged over the electrons' energies at 300 K, with the atoms at rest, and is summed over 52 inequivalent k-points in r²SCAN, on a fixed mesh of 10×10. With G₁ and G₂ the perfect crystals' ballistic conductances, the specific resistance is 1/G − (1/G₁ + 1/G₂)/2, a formula that takes the arriving electrons' directions to be randomised. 1 fΩ m² is 10⁻¹⁵ Ω m².", "adhesion": "The work of adhesion parts two materials. A bare lead is left with a perfect, pure face, for which any atoms come from or go to its bulk. Each half keeps the stack's plane lattice, and was shaken and relaxed by r²SCAN, with no search for reconstructions. The energies are single points with 16 k-points and 0.15 eV of smearing, extrapolated to none, each with a search for lower electronic states, which tries other magnetic orders in r²SCAN only. PBEsol and RPBE use r²SCAN's structures, scaled evenly to their own mean volume of the two leads."}, "checks_and_errors": {"resistance": "This method missed its lab check. On sharp joins of 27 pairs of elemental metals, the main method differed from the resistances measured in cold, mostly sputtered multilayers by a factor of 1.8 on average, with 16 too high, and several off by over threefold. A magnet counted by a quarter of the sum of its two spins' resistances. Without the 4 pairs that mix most in those samples the mean factor was 1.6. Where two pairs' measurements differ by over 75%, it ordered them rightly 83% of the time. Through a layer of h-BN it was many orders of magnitude under the one measurement, whose transferred sheet may not have been in clean contact. We found no usable measurement for a conducting liner, a residue or a compound's join. As a second code, SIESTA with TBtrans repeated 88 of our smaller junctions in PBEsol, on the same structures and by the same formula. Of those, 53 had a liner or residue, and 81 were drawn at random. It gave no result on 2 more. It hadn't finished 2 more. Our DFT code's whole resistance differed from SIESTA's by a median 1.9%, and by at most 17%.", "adhesion": "Works of adhesion missed our lab check, on 12 similar pairs, nearly all with Cu. Clean cells at 0 K differed from the measurements, most of which were made hot, by 99% of their size on average (10 too high).", "our_tests_of_these_stacks": "In 12 stacks, longer leads with refined k-points moved the resistance by under 4%, but by 9% through graphene. In eight, denser k-points moved the work by under 1%. Relaxing 4 Å more of each lead moved the work by up to 3%, and the resistance by up to 4% in six joins and by 5, 9 and 21% through three crystalline films. In 12 joins drawn at random, a search of twice the effort from another seed found a form over 0.01 J/m² lower once, by 0.02 J/m². Another orientation can change both values far more. ", "limits": "A real join is often rough, mixed or contaminated. A small repeat has no widely spaced misfit dislocations, and fixes the crystals' orientation and strain."}, "layers_in_r²SCAN": {"lower Cu": {"crystal": "fcc", "surface_cells": 20, "principal_strains_in_the_plane_percent": [0.9, -1.1], "strain_along_the_normal_percent": 0.1}, "upper ZrAl": {"crystal": "CrB type", "axes_of_its_indices_A": [3.4, 10.9, 4.3], "surface_cells": 6, "principal_strains_in_the_plane_percent": [1.1, -0.9], "strain_along_the_normal_percent": 0.0, "least_angle_between_its_closest_rows_and_those_of_the_crystal_below_deg": 2}, "atoms_added_to_the_lower_and_the_upper_lead's_perfect_face": [0, 0]}, "resistance": {"by_method": {"r²SCAN": {"specific_resistance_fOhm_m2": 2.26, "conductance_per_fOhm_m2": 0.2551, "perfect_crystal's_ballistic_conductance_per_fOhm_m2": {"lower Cu": 1.12, "upper ZrAl": 0.414}, "percent_of_channels_reflected": {"lower Cu": 77.1, "upper ZrAl": 38.4}, "percent_that_must_reflect_for_want_of_a_channel_at_the_same_wavevector_of_this_cell": {"lower Cu": 63.0, "upper ZrAl": 0.0}, "change_in_the_resistance_on_every_other_k_point_percent": 1.8}, "PBEsol": {"specific_resistance_fOhm_m2": 2.27, "conductance_per_fOhm_m2": 0.2555, "perfect_crystal's_ballistic_conductance_per_fOhm_m2": {"lower Cu": 1.11, "upper ZrAl": 0.417}, "percent_of_channels_reflected": {"lower Cu": 77.1, "upper ZrAl": 38.8}, "percent_that_must_reflect_for_want_of_a_channel_at_the_same_wavevector_of_this_cell": {"lower Cu": 63.0, "upper ZrAl": 0.0}, "change_in_the_resistance_on_every_other_k_point_percent": 2.5}, "LAK": {"specific_resistance_fOhm_m2": 2.29, "conductance_per_fOhm_m2": 0.2522, "perfect_crystal's_ballistic_conductance_per_fOhm_m2": {"lower Cu": 1.11, "upper ZrAl": 0.409}, "percent_of_channels_reflected": {"lower Cu": 77.4, "upper ZrAl": 38.4}, "percent_that_must_reflect_for_want_of_a_channel_at_the_same_wavevector_of_this_cell": {"lower Cu": 63.0, "upper ZrAl": 0.0}, "change_in_the_resistance_on_every_other_k_point_percent": 0.8}}, "range_across_methods_as_percent_of_their_mean": 1.3, "what_it_adds_to_a_via_of_10_by_10_nm_in_r²SCAN_ohm": 22.6, "specific_resistance_if_the_join_scattered_every_electron_at_random_from_r²SCAN's_leads_fOhm_m2": 1.66}, "adhesion": {"lower Cu | upper ZrAl": {"work_of_adhesion_J_m2": {"r²SCAN": 2.83, "PBEsol": 2.99, "RPBE": 2.25}, "work_functions_of_the_parted_faces_in_r²SCAN_eV": {"lower half": 4.85, "upper half": 3.83}}}, "bonds_and_charges_in_r²SCAN": {"lower Cu | upper ZrAl": {"spacing_of_the_two_first_layers_A": 2.2, "their_ranges_of_heights_A": [0.98, 0.29], "pairs_of_the_two_materials": {"Cu-Al": {"shortest_A": 2.39, "within_3.04_A": {"per_nm2": 18.1, "mean_A": 2.6}}, "Cu-Zr": {"shortest_A": 2.57, "within_3.32_A": {"per_nm2": 19.0, "mean_A": 2.88}}}, "atoms_at_the_interface": {"lower Cu": {"Cu": {"atoms": 20}}, "upper ZrAl": {"Zr": {"atoms": 6}, "Al": {"atoms": 6}}}}, "the leads' deeper relaxed planes": {"lower Cu": {"Cu": {"atoms": 40}}, "upper ZrAl": {"Zr": {"atoms": 12}, "Al": {"atoms": 12}}}}, "structure": {"about": "The relaxed slab. Its first 40 atoms and its next 24 are perfect crystal, which the lower and the upper lead continue.", "cell_A": [[10.1108, 0.0, 0.0], [3.581, 10.926, 0.0], [0.0, 0.0, 33.0]], "atoms_A": [["Cu", 5.092, 2.909, 8.566], ["Cu", 3.786, 5.094, 8.566], ["Cu", 2.48, 7.28, 8.566], ["Cu", 11.285, 9.465, 8.566], ["Cu", 6.398, 0.724, 8.566], ["Cu", 7.62, 2.909, 8.566], ["Cu", 6.314, 5.094, 8.566], ["Cu", 5.008, 7.28, 8.566], ["Cu", 3.702, 9.465, 8.566], ["Cu", 8.926, 0.724, 8.566], ["Cu", 10.148, 2.909, 8.566], ["Cu", 8.842, 5.094, 8.566], ["Cu", 7.536, 7.28, 8.566], ["Cu", 6.23, 9.465, 8.566], ["Cu", 1.343, 0.724, 8.566], ["Cu", 2.565, 2.909, 8.566], ["Cu", 11.369, 5.094, 8.566], ["Cu", 10.064, 7.28, 8.566], ["Cu", 8.758, 9.465, 8.566], ["Cu", 3.871, 0.724, 8.566], ["Cu", 3.838, 3.636, 6.5], ["Cu", 2.532, 5.822, 6.5], ["Cu", 11.337, 8.007, 6.5], ["Cu", 10.031, 10.192, 6.5], ["Cu", 5.144, 1.451, 6.5], ["Cu", 6.365, 3.636, 6.5], ["Cu", 5.059, 5.822, 6.5], ["Cu", 3.753, 8.007, 6.5], ["Cu", 12.558, 10.192, 6.5], ["Cu", 7.671, 1.451, 6.5], ["Cu", 8.893, 3.636, 6.5], ["Cu", 7.587, 5.822, 6.5], ["Cu", 6.281, 8.007, 6.5], ["Cu", 4.975, 10.192, 6.5], ["Cu", 10.199, 1.451, 6.5], ["Cu", 1.31, 3.636, 6.5], ["Cu", 10.115, 5.822, 6.5], ["Cu", 8.809, 8.007, 6.5], ["Cu", 7.503, 10.192, 6.5], ["Cu", 2.616, 1.451, 6.5], ["Zr", 8.096, 2.39, 23.416], ["Zr", 6.516, 7.853, 23.416], ["Zr", 1.356, 2.39, 23.416], ["Zr", 9.887, 7.853, 23.416], ["Zr", 4.726, 2.39, 23.416], ["Zr", 3.146, 7.853, 23.416], ["Al", 11.599, 10.371, 23.416], ["Al", 6.438, 4.908, 23.416], ["Al", 4.858, 10.371, 23.416], ["Al", 9.808, 4.908, 23.416], ["Al", 8.228, 10.371, 23.416], ["Al", 3.068, 4.908, 23.416], ["Zr", 6.341, 0.41, 25.553], ["Zr", 4.761, 5.873, 25.553], ["Zr", 9.711, 0.41, 25.553], ["Zr", 8.132, 5.873, 25.553], ["Zr", 2.971, 0.41, 25.553], ["Zr", 11.502, 5.873, 25.553], ["Al", 6.42, 3.356, 25.553], ["Al", 4.84, 8.819, 25.553], ["Al", 9.79, 3.356, 25.553], ["Al", 8.21, 8.819, 25.553], ["Al", 3.049, 3.356, 25.553], ["Al", 11.58, 8.819, 25.553], ["Cu", 8.832, 0.751, 14.59], ["Cu", 7.683, 2.896, 15.01], ["Cu", 6.307, 5.076, 14.916], ["Cu", 4.951, 7.284, 14.752], ["Cu", 3.583, 9.454, 14.849], ["Cu", 1.282, 0.642, 14.734], ["Cu", 10.156, 2.799, 14.681], ["Cu", 8.909, 5.088, 14.784], ["Cu", 7.499, 7.303, 14.8], ["Cu", 6.207, 9.475, 14.849], ["Cu", 3.851, 0.781, 14.601], ["Cu", 2.456, 2.814, 14.773], ["Cu", 11.287, 5.031, 14.654], ["Cu", 9.945, 7.505, 15.468], ["Cu", 8.715, 9.641, 14.737], ["Cu", 6.349, 0.896, 14.489], ["Cu", 5.002, 2.905, 14.992], ["Cu", 3.641, 5.051, 14.84], ["Cu", 2.374, 7.261, 14.851], ["Cu", 11.175, 9.617, 14.742], ["Cu", 7.637, 1.489, 12.567], ["Cu", 6.314, 3.597, 12.826], ["Cu", 5.005, 5.778, 12.765], ["Cu", 3.679, 7.99, 12.718], ["Cu", 12.51, 10.156, 12.654], ["Cu", 10.153, 1.427, 12.616], ["Cu", 8.836, 3.638, 12.709], ["Cu", 7.526, 5.802, 12.762], ["Cu", 6.226, 7.995, 12.701], ["Cu", 4.909, 10.139, 12.703], ["Cu", 2.522, 1.437, 12.64], ["Cu", 1.257, 3.625, 12.633], ["Cu", 10.047, 5.854, 12.694], ["Cu", 8.764, 8.011, 12.767], ["Cu", 7.418, 10.169, 12.653], ["Cu", 5.05, 1.482, 12.568], ["Cu", 3.778, 3.613, 12.738], ["Cu", 2.478, 5.823, 12.703], ["Cu", 11.255, 8.005, 12.779], ["Cu", 9.967, 10.197, 12.629], ["Cu", 6.35, 2.196, 10.595], ["Cu", 5.058, 4.354, 10.666], ["Cu", 3.755, 6.538, 10.65], ["Cu", 12.541, 8.708, 10.63], ["Cu", 11.25, 10.908, 10.601], ["Cu", 8.894, 2.192, 10.59], ["Cu", 7.563, 4.361, 10.66], ["Cu", 6.27, 6.534, 10.66], ["Cu", 4.965, 8.716, 10.627], ["Cu", 3.666, 10.896, 10.609], ["Cu", 1.296, 2.18, 10.59], ["Cu", 10.095, 4.376, 10.624], ["Cu", 8.787, 6.548, 10.654], ["Cu", 7.503, 8.714, 10.627], ["Cu", 6.176, 10.904, 10.612], ["Cu", 3.804, 2.192, 10.595], ["Cu", 2.534, 4.371, 10.624], ["Cu", 11.327, 6.551, 10.645], ["Cu", 10.022, 8.712, 10.637], ["Cu", 8.705, 10.91, 10.599], ["Zr", 6.337, 0.407, 17.014], ["Zr", 4.784, 5.991, 17.14], ["Zr", 9.721, 0.49, 17.067], ["Zr", 8.056, 5.934, 17.161], ["Zr", 2.959, 0.507, 17.079], ["Zr", 11.533, 5.839, 17.145], ["Al", 6.365, 3.45, 17.002], ["Al", 4.876, 8.896, 16.928], ["Al", 9.568, 3.466, 16.9], ["Al", 7.98, 8.828, 16.875], ["Al", 3.33, 3.456, 16.935], ["Al", 11.857, 8.764, 16.871], ["Zr", 8.065, 2.398, 19.154], ["Zr", 6.496, 7.879, 19.2], ["Zr", 1.359, 2.464, 19.07], ["Zr", 9.891, 7.879, 19.022], ["Zr", 4.747, 2.378, 19.195], ["Zr", 3.171, 7.871, 19.193], ["Al", 11.594, 10.368, 19.104], ["Al", 6.408, 4.923, 19.215], ["Al", 4.856, 10.42, 19.149], ["Al", 9.783, 4.921, 19.164], ["Al", 8.244, 10.369, 19.113], ["Al", 3.121, 4.916, 19.185], ["Zr", 6.347, 0.444, 21.287], ["Zr", 4.759, 5.919, 21.331], ["Zr", 9.695, 0.438, 21.28], ["Zr", 8.138, 5.908, 21.308], ["Zr", 2.989, 0.438, 21.279], ["Zr", 11.501, 5.903, 21.285], ["Al", 6.425, 3.371, 21.306], ["Al", 4.837, 8.86, 21.298], ["Al", 9.802, 3.364, 21.272], ["Al", 8.257, 8.831, 21.266], ["Al", 3.028, 3.363, 21.284], ["Al", 11.541, 8.83, 21.264]]}, "run_times": ["r²SCAN relaxation of a bulk crystal, in our DFT code (1 atoms): 5 s on 8 vCPUs (AMD EPYC).", "r²SCAN relaxation of a bulk crystal, in our DFT code (4 atoms): 33 s on 16 vCPUs (AMD EPYC).", "r²SCAN relaxation of the bulk crystals on their common plane lattice, in our DFT code (1 atoms): 102 s on 16 vCPUs (AMD EPYC).", "search for the stack's forms with the learned potentials PET-MAD-XS and PET-MAD, 2 runs (160 atoms): 592 to 716 s each on 16 vCPUs (AMD EPYC).", "r²SCAN relaxation of the stack, in our DFT code, 6 runs (158 to 162 atoms): 249 to 1,295 s each on 32 vCPUs (AMD EPYC, Intel Xeon).", "r²SCAN single point of a strained bulk crystal, in our DFT code, 2 runs (1 to 4 atoms): 45 to 544 s each on 16 vCPUs (AMD EPYC, Intel Xeon).", "r²SCAN single point, in our DFT code (160 atoms): 131 s on one H100.", "r²SCAN relaxation of one of the parted halves, in our DFT code, 2 runs (60 to 100 atoms): 57 to 124 s each on 16 vCPUs (AMD EPYC).", "r²SCAN single point, in our DFT code, 2 runs (60 to 100 atoms): 987 to 7,416 s each on 16 vCPUs (AMD EPYC, Intel Xeon).", "PBEsol relaxation of a bulk crystal, in our DFT code (1 atoms): 5 s on 8 vCPUs (AMD EPYC).", "PBEsol relaxation of a bulk crystal, in our DFT code (4 atoms): 18 s on 16 vCPUs (AMD EPYC).", "PBEsol single point, in our DFT code, 2 runs (60 to 100 atoms): 335 to 413 s each on 16 vCPUs (AMD EPYC, Intel Xeon 6975P-C).", "RPBE relaxation of a bulk crystal, in our DFT code (1 atoms): 5 s on 8 vCPUs (AMD EPYC).", "RPBE relaxation of a bulk crystal, in our DFT code (4 atoms): 54 s on 16 vCPUs (Intel Xeon).", "RPBE single point, in our DFT code, 2 runs (60 to 100 atoms): 533 to 728 s each on 16 vCPUs (AMD EPYC, Intel Xeon 6975P-C).", "PBEsol single point, in our DFT code (160 atoms): 41 s on one H100.", "RPBE single point, in our DFT code (160 atoms): 49 s on one H100.", "r²SCAN transmission in our DFT code (332 atoms): 198 s on one H100.", "PBEsol transmission in our DFT code (332 atoms): 168 s on one H100.", "LAK transmission in our DFT code (332 atoms): 250 s on one H100."]}